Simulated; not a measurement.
{"formula": "Hf4Co2In3Ga2", "space_group": "P2/m", "property": "magnetic ground state among collinear orders", "method": {"name": "r²SCAN", "program": "dft", "known_error": "On metals of V to Ni other than oxides and halides in our tests, it told rightly whether a magnet has a net moment or is an antiferromagnet in 82 of 96, made strong magnets' net moments 14% too large on average, and gave moments to 13 of 22 that have no magnetic order. Its competing phases and elements may have used any of our builds. Put on one zero, their energies agreed within 0.13 meV per atom in nine of ten, but about one magnetic run in fifty ended in another state."}, "notes": ["The moments are spins alone, and a site's is that within a sphere whose radius is about 0.4 of its atom's shortest bond.", "A label such as Hf2 counts that element's sites, in the structure's order.", "The values with spin–orbit coupling rest on a further run, with no atom moved and the spins started along c. All the others leave it out.", "r²SCAN puts the magnetic metals Cr, Fe and Co too low in energy beside many of their compounds, so one that has been made can seem unstable, most of all where that element is among its competing phases.", "Plain r²SCAN's moments in the antiferromagnetic metals that we tested were about right where the measured ones are large, but 1 to 2 μB too high where those are about 2 μB or less. Plain r²SCAN also gives moments, small or large, to many metals that have no magnetic order."], "caution": "Some of these results are doubtful; see the notes after them.", "values": {"magnetic_order": "antiferromagnetic", "kind_of_order_is_decided_in_this_method": true, "net_moment_μB_per_formula_unit": 0.0, "site_moments_μB": {"Hf2": [0.04, -0.04], "Co": [0.88, -0.88]}, "with_spin_orbit": {"sizes_of_spin_moments_μB": {"Co": 0.87}}, "without_it_on_the_same_k_points": {"sizes_of_spin_moments_μB": {"Co": 0.88}}, "list_of_orders": [{"order": "the ground state's order (spins opposed in all of the Co–Co pairs at 2.62 Å, none at 6.43 Å and none at 6.83 Å)", "energy_meV_per_magnetic_atom": -21}, {"order": "spins opposed in all of the Co–Co pairs at 2.62 Å, all at 6.43 Å and all at 6.83 Å", "energy_meV_per_magnetic_atom": -18.4}, {"order": "spins opposed in all of the Co–Co pairs at 2.62 Å, all at 6.43 Å and none at 6.83 Å", "energy_meV_per_magnetic_atom": -17.3}, {"order": "spins opposed in all of the Co–Co pairs at 2.62 Å, none at 6.43 Å and all at 6.83 Å", "energy_meV_per_magnetic_atom": -15.6}, {"order": "parallel spins (0.7 μB on Co)", "energy_meV_per_magnetic_atom": 0}]}, "structure": {"cell": {"a": 7.337, "b": 3.194, "c": 8.757, "beta": 92.41}, "sites": [["Hf", "2m", 0.2993, 0, 0.5722], ["Hf", "2m", 0.332, 0, 0.1366], ["Co", "2n", 0.4282, 0.5, 0.3605], ["In", "1b", 0, 0.5, 0], ["In", "2n", 0.0494, 0.5, 0.332], ["Ga", "2n", 0.3451, 0.5, 0.8563]], "relaxed_in": "r²SCAN", "starting_structure": "a calculated one, made by putting other elements into a structure from the Materials Project or the Crystallography Open Database and relaxing it with the learned potential PET-OMat"}, "ground_state": {"method": "r²SCAN", "program": "dft", "energy_above_hull_meV_per_atom": 33}, "notes_on_the_results": {"notes": ["By their coarse meshes of k-points, the list's energies can be several meV off.", "Spins are opposed in all of the Co–Co pairs at 2.62 Å and in none at 3.19 Å. The spins form (101) layers 2.3 to 3.2 Å apart, two up and two down.", "This is the lowest state found from 17 collinear starts. The list's distances and energies, per Co, are from rougher runs with fewer k-points, on the structure relaxed from parallel spins. With the two compared states relaxed and with the full k-points, this state lies 20 meV per Co below parallel spins. The list leaves out further states, from +0.3 up."]}}